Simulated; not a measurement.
{"formula": "CaPtSbO6", "space_group": "P-31c", "property": "magnetic moments under pressure", "method": {"name": "r²SCAN, from cells of slightly less and more volume with the shape and atoms relaxed, at 0 K", "program": "dft", "known_error": "In our tests of r²SCAN on three strongly magnetic metals, the net moment's fall with pressure was within 12% of the measured one in two of them, but three times too small in YFe₂, and in 29 crystals whose d ln m/d ln V was 1 or more, another meta-GGA found no magnetic order in half, and typically differed by a factor of two in the rest."}, "notes": ["The values leave out spin–orbit coupling.", "The remaining notes are on the crystal's structure and ground state.", "Without a U, r²SCAN can turn an insulating oxide or halide with moments into a metal.", "r²SCAN can give a metal moments that are too large, or that the real one lacks, and can choose the wrong order."], "caution": "The crystal's structure or ground state is in some doubt; see the notes after the results.", "structure": {"cell": {"a": 5.244, "c": 9.932}, "sites": [["Ca", "2b", 0, 0, 0], ["Pt", "2c", "1/3", "2/3", 0.25], ["Sb", "2d", "2/3", "1/3", 0.25], ["O", "12i", 0.0025, 0.3634, 0.1423]], "relaxed_in": "r²SCAN", "starting_structure": "a calculated one from the Alexandria database"}, "values": {"log_moment_slope_with_log_volume": 0.03, "hydrostatic_bulk_modulus_GPa": 98.2}, "ground_state": {"method": "r²SCAN", "program": "dft", "energy_above_hull_meV_per_atom": 59, "magnetic_order": "ferromagnetic"}, "notes_on_the_results": {"notes": ["With 2% less and more volume (steps of 0.02 in ln V), and the shape and atoms relaxed, in the same magnetic order, the pressure changes by +2.04 and −1.88 GPa, which is a bulk modulus of 98.2 GPa. Each 1% of volume changes a by 0.12% and c by 0.76%.", "The integral of the spin density's size, which is 0.12 μB per atom, changes by −0.06% when squeezed and by +0.05% when stretched, so d ln m/d ln V is 0.03. The net moment doesn't change.", "The remaining notes are on the crystal's structure and ground state.", "The Pt ions lie on a symmetry axis and, by a rough count from the net moment, may have their d level partly filled. Uniform strains that split it led to no clearly lower state, but no run started from a Jahn–Teller distortion that alternates from ion to ion. So r²SCAN could have missed a gap that needs such a distortion, or an order of the orbitals or charges.", "Spin–orbit coupling takes the ground state's density of states at the Fermi level from 0.49 to 0.60 per eV per atom."]}, "run_times": {"this_property": ["r²SCAN relaxation in a fixed cell, 5 runs (18 atoms, 500 k-points, spin-polarised): from 36 s (2 steps) to 71 s (3 steps) on 16 vCPUs (Intel Xeon), summing to 3.9 min."]}}